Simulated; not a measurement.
{"formula": "Y2In5Sn", "space_group": "Pbam", "property": "Mössbauer parameters", "of": {"nucleus": "119Sn"}, "method": {"name": "r²SCAN", "program": "dft", "known_error": "In our tests its isomer shifts missed 27 measured ones by 0.12 mm/s on average, and its splittings were typically a quarter off, and too large for tin(II)."}, "notes": ["The parameters are for atoms at rest. Velocities are for the γ ray of 23.87 keV. The splitting has the sign of eQVzz, for the excited level's tabulated quadrupole moment Q of −132 mb (Stone, IAEA, INDC(NDS)-0833, 2021).", "The isomer shift is against CaSnO₃ or SnO₂, from the density at the nucleus by a straight line that is fitted to the measured shifts of 27 sites. How well it ranks similar crystals hasn't been tested.", "Spin–orbit coupling is left out, which can move the gradients at and beside In and Sn. In our tests it moved some heavy elements' by next to nothing, and Bi's in Bi₂Se₃ by over half.", "The remaining notes are on the crystal's structure and ground state.", "r²SCAN puts grey tin, the reference for Sn, about 0.1 eV per atom too far below white tin, the metal (against the real difference in Mehl et al., arXiv:2010.07168). So a metal's formation energy can be about 0.1 eV too high for each Sn atom, as our fit to measured intermetallics also finds, with a wide scatter. That changes its energy above the hull only where elemental Sn is a competing phase."], "structure": {"cell": {"a": 6.6, "b": 13.128, "c": 4.587}, "sites": [["Y", "4g", 0.237, 0.3784, 0], ["In", "2b", 0, 0, 0.5], ["In", "4g", 0.2362, 0.1288, 0], ["In", "4h", 0.0126, 0.7514, 0.5], ["Sn", "2d", 0, 0.5, 0.5]], "relaxed_in": "r²SCAN", "starting_structure": "a calculated one from the Alexandria database"}, "values": {"sites": {"Sn": {"isomer_shift_mm_per_s": 2.3, "quadrupole_splitting_mm_per_s": -1.76, "Vzz_1e21_V_per_m2": 21.2, "asymmetry": 0.11, "Vzz_axis": "at 90° to its shortest bond (to Y)"}}}, "ground_state": {"method": "r²SCAN", "program": "dft", "energy_above_hull_meV_per_atom": 6, "magnetic_order": "none"}, "notes_on_the_results": {"notes": ["By Löwdin's projections, Sn's valence shell holds 1.40 s and 2.60 p electrons, of which the p orbital along the axis of Vzz holds 0.70 electrons, and the two across it 0.95 each on average. These counts move charge from anions to cations, so they compare only between sites with like neighbours, and to about 0.03 electron. In our tests such counts followed large changes of a gradient, but not always those of about 10%. In a few test crystals an s electron was worth about +3.6 mm/s of shift, and a p electron −0.4."]}, "run_times": {"this_property": ["r²SCAN single point with electric field gradients, 2 runs (16 atoms): 12 s (216 k-points) and 25 s (480 k-points) on 16 vCPUs (AMD EPYC).", "r²SCAN single point (16 atoms, 240 k-points): 25 s on 16 vCPUs (AMD EPYC).", "Together these used 17 vCPU-minutes."]}}